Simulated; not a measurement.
{"material": "amorphous Ge₀.₉Al₀.₁O₁.₆₇N₀.₁₉ on Si", "family": "amorphous insulators on silicon, germanium and other cubic channels", "design": {"channel": "Si", "host": "Ge", "guest": "Al", "share": 0.1, "nitrogen": 0.1}, "what": "one periodic stack of amorphous Ge₀.₉Al₀.₁O₁.₆₇N₀.₁₉ and Si(001), with two interfaces", "formula": "Al4Ge40N10O87Si88", "method": "A stack is periodic, with two abrupt interfaces on Si(001), and has no native oxide, interlayer, hydrogen or fixed charge. The insulator has just enough extra anions to take the electrons of the faces' cut bonds. The insulator was melted and quenched between the faces by the learned potential PET-MAD, with every mass set to 25 u, under restraints that keep the channel whole, its back bonds free of anions, the anions apart and the film unpolarised. Then r²SCAN relaxed it for up to about eight steps at one k-point, with the channel's inner planes held, and lined up the two sides by the potentials at their atoms. The insulator's edges are medians over 6 cells of the glass alone, which PET-MAD quenched and r²SCAN relaxed. They are from PBE0 with 1/ε∞ of exact exchange, in one snapshot of PET-MAD's zero-point and 300 K vibrations. The channel's edges are HSE06's at r²SCAN's lattice, with the valence edge raised as spin–orbit coupling raises r²SCAN's. The code is our DFT code, but for the channel's lattice and spin–orbit shift and the glass's ε∞, which are VASP's.", "check_against_measurements": {"summary": "This method failed its check, against internal photoemission from one group on 12 channels and photoemission from seven groups on silicon. Between channels, a change in the insulator's conduction edge over the channel's valence edge was 0.68 eV off (root mean square), where 0.5 was allowed and predicting no change gives 0.70. A change of insulator was 0.69 eV off for electrons, against 0.64, and 0.87 for holes, against 0.92. Without silica, both were about twice as far off as predicting no change. Against internal photoemission, the conduction edges of insulators other than silica lay 0.5 eV too low on silicon, on average, and 0.5 eV too high on germanium. Barriers for holes were 0.7 eV too high on average, and Al₂O₃'s and HfO₂'s on silicon 0.9 to 2.3 eV too high. Nine of the alloy channels weren't compared, SiGe among them. The channel's gap, which the barrier for electrons subtracts, is unchecked, as are the density, the permittivity and the bonds.", "properties": {}}, "caveats": ["The potential feels no long-range field, and it sets where the ions near the interface end up, and so the interface's dipole. Melting eight pairs again in r²SCAN moved their mean barriers by up to 0.7 eV, and the standard errors leave that out.", "A stack has a gap if r²SCAN gives it over 0.3 eV at its one k-point. The others are averaged in, and the mean is unsound if they are the majority.", "By our own rule, a cell is partly crystallised if its cations' strongest Bragg peak is over half a perfect crystal's. Glassy ones have 0.15 to 0.4 of it, and some lie between.", "The hybrid's gaps of these glasses can miss those of real films by about 2 eV either way. Silica's is 9.9 eV against a measured 8.9 (Afanas'ev and Stesmans, 2000)."], "this_stack": {"electron_barrier_ev": null, "hole_barrier_ev": null, "r2scan_gap_at_one_k_point_ev": 0.201}, "mean_of_all_stacks": {"electron_barrier_ev": null, "hole_barrier_ev": null, "percent_with_a_gap": 10.0}, "partly_crystallised": false, "strongest_bragg_peak_of_the_cations": 0.212, "mean_atom_of_the_channel_faces": {"bonds_to_insulator_anions": 2.25, "bonds_to_insulator_cations": 0.0, "bonds_along_the_face": 0.0, "share_with_under_four_bonds": 0.0}, "largest_force_left_ev_angstrom": 0.069, "quench_ps": 14.7, "structure_from_learned_potential": {"lattice_angstrom": [[10.88, 0.0, 0.0], [0.0, 10.88, 0.0], [0.0, 0.0, 32.03]], "sites_fractional": [["Si", 0.9737, 0.9721, 0.4229], ["Si", 0.2828, 0.2496, 0.4258], ["Si", 0.9648, 0.4623, 0.4317], ["Si", 0.2646, 0.7782, 0.4186], ["Si", 0.5571, 0.0703, 0.4296], ["Si", 0.7628, 0.2597, 0.4667], ["Si", 0.4669, 0.4722, 0.4223], ["Si", 0.7619, 0.7743, 0.425], ["Si", 0.1231, 0.3651, 0.3894], ["Si", 0.3928, 0.1244, 0.3806], ["Si", 0.1148, 0.8737, 0.3778], ["Si", 0.3723, 0.626, 0.3806], ["Si", 0.6123, 0.3829, 0.3778], ["Si", 0.8828, 0.1161, 0.3791], ["Si", 0.623, 0.8917, 0.3865], ["Si", 0.8694, 0.6179, 0.3868], ["Si", 0.0032, 0.2511, 0.341], ["Si", 0.2518, 0.0019, 0.3403], ["Si", 0.9922, 0.7408, 0.3397], ["Si", 0.243, 0.4959, 0.3418], ["Si", 0.5021, 0.2518, 0.3368], ["Si", 0.7491, 0.9998, 0.3395], ["Si", 0.5032, 0.7555, 0.3415], ["Si", 0.7498, 0.5012, 0.3403], ["Si", 0.125, 0.125, 0.2972], ["Si", 0.375, 0.375, 0.2972], ["Si", 0.125, 0.625, 0.2972], ["Si", 0.375, 0.875, 0.2972], ["Si", 0.625, 0.125, 0.2972], ["Si", 0.875, 0.375, 0.2972], ["Si", 0.625, 0.625, 0.2972], ["Si", 0.875, 0.875, 0.2972], ["Si", 0.0, 0.0, 0.2548], ["Si", 0.25, 0.25, 0.2548], ["Si", 0.0, 0.5, 0.2548], ["Si", 0.25, 0.75, 0.2548], ["Si", 0.5, 0.0, 0.2548], ["Si", 0.75, 0.25, 0.2548], ["Si", 0.5, 0.5, 0.2548], ["Si", 0.75, 0.75, 0.2548], ["Si", 0.125, 0.375, 0.2123], ["Si", 0.375, 0.125, 0.2123], ["Si", 0.125, 0.875, 0.2123], ["Si", 0.375, 0.625, 0.2123], ["Si", 0.625, 0.375, 0.2123], ["Si", 0.875, 0.125, 0.2123], ["Si", 0.625, 0.875, 0.2123], ["Si", 0.875, 0.625, 0.2123], ["Si", 0.0, 0.25, 0.1698], ["Si", 0.25, 0.0, 0.1698], ["Si", 0.0, 0.75, 0.1698], ["Si", 0.25, 0.5, 0.1698], ["Si", 0.5, 0.25, 0.1698], ["Si", 0.75, 0.0, 0.1698], ["Si", 0.5, 0.75, 0.1698], ["Si", 0.75, 0.5, 0.1698], ["Si", 0.125, 0.125, 0.1274], ["Si", 0.375, 0.375, 0.1274], ["Si", 0.125, 0.625, 0.1274], ["Si", 0.375, 0.875, 0.1274], ["Si", 0.625, 0.125, 0.1274], ["Si", 0.875, 0.375, 0.1274], ["Si", 0.625, 0.625, 0.1274], ["Si", 0.875, 0.875, 0.1274], ["Si", 0.9989, 0.9992, 0.0849], ["Si", 0.2511, 0.2499, 0.0838], ["Si", 0.999, 0.5008, 0.0842], ["Si", 0.2537, 0.7488, 0.0851], ["Si", 0.4938, 0.0011, 0.083], ["Si", 0.7524, 0.2508, 0.0849], ["Si", 0.4926, 0.5033, 0.0865], ["Si", 0.751, 0.753, 0.0836], ["Si", 0.1233, 0.3733, 0.0433], ["Si", 0.3713, 0.1274, 0.0377], ["Si", 0.138, 0.8844, 0.0446], ["Si", 0.3608, 0.6109, 0.0415], ["Si", 0.6046, 0.3633, 0.0488], ["Si", 0.8717, 0.1216, 0.0421], ["Si", 0.6186, 0.8737, 0.041], ["Si", 0.8853, 0.635, 0.0409], ["Si", 0.0162, 0.2291, 0.0011], ["Si", 0.2272, 0.019, 0.993], ["Si", 0.0339, 0.7481, 0.0022], ["Si", 0.2238, 0.5243, 0.9854], ["Si", 0.5098, 0.2468, 0.9973], ["Si", 0.7135, 0.0324, 0.0011], ["Si", 0.5259, 0.7027, 0.006], ["Si", 0.7598, 0.5588, 0.9875], ["O", 0.4618, 0.6119, 0.8028], ["Ge", 0.6136, 0.3386, 0.7064], ["O", 0.8974, 0.6334, 0.8558], ["O", 0.0333, 0.296, 0.8868], ["Ge", 0.3336, 0.0055, 0.4707], ["O", 0.0007, 0.8342, 0.9633], ["Ge", 0.5696, 0.5676, 0.8395], ["N", 0.5842, 0.2767, 0.6519], ["N", 0.0284, 0.0237, 0.7576], ["Ge", 0.6395, 0.8186, 0.705], ["O", 0.763, 0.9853, 0.9566], ["Ge", 0.781, 0.9957, 0.65], ["O", 0.3639, 0.3697, 0.5977], ["O", 0.4719, 0.3161, 0.7334], ["O", 0.8315, 0.1541, 0.4949], ["N", 0.2106, 0.644, 0.5402], ["Ge", 0.4134, 0.6299, 0.6587], ["O", 0.9454, 0.2882, 0.961], ["O", 0.7915, 0.6397, 0.9466], ["Ge", 0.1592, 0.6096, 0.594], ["O", 0.1189, 0.1254, 0.9865], ["Ge", 0.0187, 0.9968, 0.7016], ["O", 0.3974, 0.1158, 0.6829], ["O", 0.7216, 0.2339, 0.7263], ["O", 0.2108, 0.7002, 0.4594], ["Ge", 0.2527, 0.0896, 0.653], ["Ge", 0.5739, 0.6574, 0.4919], ["Ge", 0.0836, 0.9309, 0.5101], ["O", 0.77, 0.0118, 0.7762], ["Ge", 0.8381, 0.4848, 0.6779], ["N", 0.254, 0.9409, 0.9464], ["O", 0.2605, 0.1543, 0.4653], ["Ge", 0.0342, 0.1472, 0.8678], ["Ge", 0.1577, 0.6513, 0.7705], ["O", 0.2553, 0.9372, 0.6361], ["Ge", 0.4328, 0.6908, 0.7555], ["O", 0.1462, 0.0956, 0.693], ["Ge", 0.3196, 0.7749, 0.5299], ["O", 0.4621, 0.7871, 0.6576], ["O", 0.1874, 0.9003, 0.8182], ["O", 0.8582, 0.6407, 0.6659], ["Ge", 0.82, 0.3418, 0.9317], ["O", 0.7949, 0.8353, 0.8967], ["O", 0.7494, 0.2135, 0.9102], ["O", 0.9063, 0.1417, 0.8357], ["O", 0.2858, 0.7473, 0.7626], ["Ge", 0.1321, 0.1542, 0.7676], ["O", 0.7145, 0.1091, 0.616], ["O", 0.7012, 0.7263, 0.4694], ["Ge", 0.9478, 0.1619, 0.5317], ["Ge", 0.2798, 0.0306, 0.8214], ["Al", 0.1083, 0.4075, 0.7157], ["O", 0.1225, 0.6332, 0.9879], ["O", 0.1723, 0.3938, 0.9643], ["O", 0.041, 0.0314, 0.9026], ["O", 0.6348, 0.6813, 0.8714], ["O", 0.637, 0.3595, 0.5792], ["Ge", 0.9441, 0.761, 0.646], ["Ge", 0.4, 0.8868, 0.6189], ["O", 0.0154, 0.5311, 0.4757], ["Ge", 0.4181, 0.162, 0.7389], ["O", 0.1043, 0.7797, 0.8861], ["Ge", 0.6562, 0.1912, 0.865], ["O", 0.9257, 0.8853, 0.8288], ["N", 0.102, 0.4473, 0.5974], ["O", 0.0319, 0.7524, 0.7662], ["O", 0.3756, 0.0183, 0.8636], ["Al", 0.4332, 0.3531, 0.9042], ["O", 0.2126, 0.3565, 0.6762], ["O", 0.044, 0.7156, 0.6063], ["O", 0.8646, 0.3508, 0.4446], ["O", 0.3709, 0.3673, 0.4395], ["O", 0.4635, 0.3191, 0.9567], ["O", 0.0087, 0.0232, 0.5484], ["Ge", 0.6825, 0.1437, 0.7693], ["O", 0.2692, 0.6069, 0.6351], ["O", 0.6935, 0.2386, 0.8135], ["O", 0.5125, 0.7169, 0.9553], ["O", 0.1523, 0.1429, 0.8279], ["O", 0.1687, 0.5445, 0.7326], ["O", 0.3735, 0.7683, 0.8877], ["O", 0.0263, 0.8449, 0.6843], ["Ge", 0.5115, 0.3907, 0.6159], ["O", 0.0427, 0.2926, 0.5258], ["Ge", 0.3791, 0.9211, 0.9093], ["O", 0.8364, 0.8653, 0.6245], ["O", 0.5181, 0.2601, 0.8723], ["Ge", 0.7839, 0.6766, 0.8935], ["O", 0.4764, 0.5157, 0.8863], ["O", 0.5288, 0.5308, 0.4637], ["O", 0.4342, 0.5912, 0.7111], ["N", 0.6399, 0.987, 0.6813], ["O", 0.4513, 0.7556, 0.4988], ["O", 0.3165, 0.5584, 0.9457], ["O", 0.2088, 0.1869, 0.6126], ["Al", 0.0925, 0.8933, 0.9232], ["O", 0.9008, 0.0733, 0.6752], ["Ge", 0.684, 0.9436, 0.9112], ["O", 0.8828, 0.2434, 0.5779], ["O", 0.5283, 0.95, 0.9283], ["Ge", 0.7076, 0.4518, 0.5383], ["O", 0.6661, 0.1792, 0.4384], ["O", 0.6161, 0.1429, 0.9905], ["O", 0.6254, 0.5876, 0.5386], ["O", 0.0114, 0.7858, 0.508], ["Ge", 0.8455, 0.4455, 0.8328], ["N", 0.2945, 0.1054, 0.7698], ["O", 0.5355, 0.0823, 0.7628], ["Ge", 0.2183, 0.3475, 0.6229], ["O", 0.1436, 0.5917, 0.8216], ["O", 0.3931, 0.7832, 0.5788], ["O", 0.5258, 0.5414, 0.6326], ["O", 0.6875, 0.4875, 0.8171], ["O", 0.0808, 0.5308, 0.9032], ["O", 0.4923, 0.0509, 0.4759], ["O", 0.6268, 0.5894, 0.0088], ["Ge", 0.1002, 0.6545, 0.4954], ["Ge", 0.4212, 0.6452, 0.9179], ["Ge", 0.9763, 0.3834, 0.5669], ["Ge", 0.0628, 0.6431, 0.8654], ["O", 0.4734, 0.0281, 0.6092], ["O", 0.5257, 0.8182, 0.7466], ["O", 0.8021, 0.4484, 0.8911], ["O", 0.1067, 0.3022, 0.7571], ["O", 0.6898, 0.4786, 0.7032], ["O", 0.8694, 0.873, 0.4379], ["O", 0.8264, 0.3947, 0.6333], ["O", 0.0438, 0.0178, 0.4657], ["O", 0.6853, 0.3505, 0.4975], ["N", 0.252, 0.9265, 0.5164], ["O", 0.9533, 0.4261, 0.7069], ["N", 0.6831, 0.0248, 0.8615], ["O", 0.8621, 0.4864, 0.5499], ["O", 0.7449, 0.4146, 0.9744], ["Al", 0.7487, 0.2699, 0.613], ["Ge", 0.8201, 0.0045, 0.8287], ["Ge", 0.1504, 0.3883, 0.9088], ["O", 0.2842, 0.3401, 0.8866], ["Ge", 0.0449, 0.8913, 0.7921], ["Ge", 0.5563, 0.1008, 0.6502], ["N", 0.3446, 0.9048, 0.4281]]}, "structure_after_r2scan": {"lattice_angstrom": [[10.88, 0.0, 0.0], [0.0, 10.88, 0.0], [0.0, 0.0, 32.03]], "sites_fractional": [["Si", 0.9748, 0.9739, 0.4217], ["Si", 0.2858, 0.2496, 0.4249], ["Si", 0.9696, 0.463, 0.4307], ["Si", 0.2678, 0.7757, 0.418], ["Si", 0.5566, 0.0655, 0.4292], ["Si", 0.7666, 0.2572, 0.4643], ["Si", 0.4754, 0.4674, 0.4211], ["Si", 0.7664, 0.773, 0.4243], ["Si", 0.1255, 0.3641, 0.3892], ["Si", 0.3952, 0.1247, 0.3802], ["Si", 0.1174, 0.8729, 0.3779], ["Si", 0.3768, 0.6231, 0.3804], ["Si", 0.6254, 0.3734, 0.3792], ["Si", 0.8774, 0.1243, 0.3802], ["Si", 0.6253, 0.8902, 0.387], ["Si", 0.8721, 0.6169, 0.3864], ["Si", 0.0035, 0.2509, 0.3409], ["Si", 0.2533, 0.0026, 0.3402], ["Si", 0.9933, 0.7419, 0.3395], ["Si", 0.2442, 0.4957, 0.3417], ["Si", 0.5039, 0.2533, 0.3369], ["Si", 0.7503, 0.0003, 0.3398], ["Si", 0.5046, 0.7557, 0.3415], ["Si", 0.7499, 0.5013, 0.34], ["Si", 0.125, 0.125, 0.2972], ["Si", 0.375, 0.375, 0.2972], ["Si", 0.125, 0.625, 0.2972], ["Si", 0.375, 0.875, 0.2972], ["Si", 0.625, 0.125, 0.2972], ["Si", 0.875, 0.375, 0.2972], ["Si", 0.625, 0.625, 0.2972], ["Si", 0.875, 0.875, 0.2972], ["Si", 0.0, 0.0, 0.2548], ["Si", 0.25, 0.25, 0.2548], ["Si", 0.0, 0.5, 0.2548], ["Si", 0.25, 0.75, 0.2548], ["Si", 0.5, 0.0, 0.2548], ["Si", 0.75, 0.25, 0.2548], ["Si", 0.5, 0.5, 0.2548], ["Si", 0.75, 0.75, 0.2548], ["Si", 0.125, 0.375, 0.2123], ["Si", 0.375, 0.125, 0.2123], ["Si", 0.125, 0.875, 0.2123], ["Si", 0.375, 0.625, 0.2123], ["Si", 0.625, 0.375, 0.2123], ["Si", 0.875, 0.125, 0.2123], ["Si", 0.625, 0.875, 0.2123], ["Si", 0.875, 0.625, 0.2123], ["Si", 0.0, 0.25, 0.1698], ["Si", 0.25, 0.0, 0.1698], ["Si", 0.0, 0.75, 0.1698], ["Si", 0.25, 0.5, 0.1698], ["Si", 0.5, 0.25, 0.1698], ["Si", 0.75, 0.0, 0.1698], ["Si", 0.5, 0.75, 0.1698], ["Si", 0.75, 0.5, 0.1698], ["Si", 0.125, 0.125, 0.1274], ["Si", 0.375, 0.375, 0.1274], ["Si", 0.125, 0.625, 0.1274], ["Si", 0.375, 0.875, 0.1274], ["Si", 0.625, 0.125, 0.1274], ["Si", 0.875, 0.375, 0.1274], ["Si", 0.625, 0.625, 0.1274], ["Si", 0.875, 0.875, 0.1274], ["Si", 0.9998, 0.9982, 0.0848], ["Si", 0.2503, 0.2499, 0.0838], ["Si", 0.0007, 0.4978, 0.0849], ["Si", 0.2541, 0.7496, 0.0852], ["Si", 0.4954, 0.9994, 0.083], ["Si", 0.7541, 0.2512, 0.0846], ["Si", 0.4908, 0.5068, 0.0865], ["Si", 0.7525, 0.7518, 0.0837], ["Si", 0.1268, 0.377, 0.0423], ["Si", 0.3722, 0.1263, 0.0382], ["Si", 0.1367, 0.8807, 0.044], ["Si", 0.3613, 0.614, 0.0408], ["Si", 0.6019, 0.3638, 0.0501], ["Si", 0.8747, 0.1229, 0.0417], ["Si", 0.6221, 0.8736, 0.0407], ["Si", 0.888, 0.6325, 0.0419], ["Si", 0.0207, 0.2297, 0.0015], ["Si", 0.2278, 0.0188, 0.9948], ["Si", 0.037, 0.7393, 0.0022], ["Si", 0.2226, 0.5105, 0.9893], ["Si", 0.513, 0.2438, 0.9982], ["Si", 0.7176, 0.0323, 0.002], ["Si", 0.5287, 0.7017, 0.0075], ["Si", 0.7622, 0.5571, 0.989], ["O", 0.4775, 0.5916, 0.8012], ["Ge", 0.6256, 0.3288, 0.7075], ["O", 0.9043, 0.635, 0.858], ["O", 0.0371, 0.2938, 0.8841], ["Ge", 0.3356, 0.0058, 0.4697], ["O", 0.0, 0.8248, 0.963], ["Ge", 0.5775, 0.5575, 0.8421], ["N", 0.5946, 0.27, 0.6528], ["N", 0.0325, 0.007, 0.7568], ["Ge", 0.6799, 0.8416, 0.7209], ["O", 0.7664, 0.9867, 0.9566], ["Ge", 0.7916, 0.9873, 0.6493], ["O", 0.3744, 0.362, 0.6003], ["O", 0.4826, 0.3093, 0.7338], ["O", 0.8381, 0.1523, 0.4925], ["N", 0.2154, 0.6434, 0.5402], ["Ge", 0.4242, 0.628, 0.6583], ["O", 0.9508, 0.2833, 0.9596], ["O", 0.789, 0.6423, 0.9482], ["Ge", 0.1697, 0.6035, 0.5936], ["O", 0.1196, 0.1232, 0.9857], ["Ge", 0.0267, 0.9795, 0.7013], ["O", 0.4033, 0.1124, 0.6831], ["O", 0.7299, 0.2187, 0.7262], ["O", 0.2199, 0.6999, 0.4607], ["Ge", 0.2601, 0.082, 0.6529], ["Ge", 0.5816, 0.6523, 0.4909], ["Ge", 0.0882, 0.9281, 0.5091], ["O", 0.7651, 0.996, 0.7774], ["Ge", 0.8475, 0.4841, 0.6789], ["N", 0.2533, 0.9407, 0.9474], ["O", 0.2625, 0.1551, 0.4649], ["Ge", 0.0292, 0.1432, 0.8681], ["Ge", 0.1771, 0.6385, 0.7762], ["O", 0.2629, 0.9333, 0.633], ["Ge", 0.4477, 0.6772, 0.756], ["O", 0.1561, 0.0755, 0.6932], ["Ge", 0.3254, 0.7725, 0.5279], ["O", 0.4668, 0.7838, 0.6566], ["O", 0.1937, 0.8952, 0.8169], ["O", 0.8385, 0.6348, 0.6584], ["Ge", 0.8234, 0.3407, 0.9332], ["O", 0.795, 0.8367, 0.8958], ["O", 0.7594, 0.2158, 0.9071], ["O", 0.9059, 0.1278, 0.8338], ["O", 0.3017, 0.7362, 0.7639], ["Ge", 0.128, 0.144, 0.7673], ["O", 0.7236, 0.1036, 0.6173], ["O", 0.7082, 0.7236, 0.469], ["Ge", 0.9536, 0.1582, 0.5291], ["Ge", 0.2794, 0.0294, 0.8224], ["Al", 0.1177, 0.4053, 0.7185], ["O", 0.1233, 0.6249, 0.986], ["O", 0.1777, 0.3814, 0.9624], ["O", 0.0381, 0.0256, 0.9018], ["O", 0.6433, 0.6792, 0.8695], ["O", 0.6513, 0.3584, 0.5813], ["Ge", 0.9427, 0.7491, 0.6444], ["Ge", 0.4086, 0.8811, 0.6175], ["O", 0.0199, 0.5296, 0.4756], ["Ge", 0.42, 0.1587, 0.7394], ["O", 0.1115, 0.7826, 0.887], ["Ge", 0.6577, 0.1892, 0.8648], ["O", 0.925, 0.8708, 0.8268], ["N", 0.1145, 0.4405, 0.5962], ["O", 0.0491, 0.7356, 0.7677], ["O", 0.3741, 0.015, 0.8646], ["Al", 0.4342, 0.3518, 0.9052], ["O", 0.2174, 0.3543, 0.6778], ["O", 0.0493, 0.7028, 0.6072], ["O", 0.8685, 0.3543, 0.4446], ["O", 0.3758, 0.3659, 0.4386], ["O", 0.4679, 0.3125, 0.9566], ["O", 0.0133, 0.021, 0.5474], ["Ge", 0.6847, 0.1328, 0.7697], ["O", 0.2792, 0.6, 0.635], ["O", 0.69, 0.231, 0.8121], ["O", 0.5156, 0.7154, 0.9562], ["O", 0.1464, 0.1357, 0.8269], ["O", 0.2, 0.511, 0.7469], ["O", 0.3766, 0.764, 0.8894], ["O", 0.0239, 0.8262, 0.6848], ["Ge", 0.5226, 0.3855, 0.6174], ["O", 0.0513, 0.2875, 0.5241], ["Ge", 0.3783, 0.9165, 0.9111], ["O", 0.8451, 0.8604, 0.6217], ["O", 0.5221, 0.2625, 0.8721], ["Ge", 0.7872, 0.6768, 0.8952], ["O", 0.4818, 0.5133, 0.8879], ["O", 0.5359, 0.5254, 0.4631], ["O", 0.4443, 0.5847, 0.7102], ["N", 0.6529, 0.9779, 0.6819], ["O", 0.4586, 0.7503, 0.498], ["O", 0.3186, 0.5451, 0.9465], ["O", 0.2135, 0.1836, 0.6143], ["Al", 0.0935, 0.8925, 0.9256], ["O", 0.9151, 0.061, 0.6735], ["Ge", 0.6831, 0.9429, 0.9128], ["O", 0.8906, 0.2405, 0.5766], ["O", 0.5277, 0.9505, 0.929], ["Ge", 0.7181, 0.4476, 0.538], ["O", 0.6653, 0.1739, 0.4392], ["O", 0.6219, 0.1435, 0.9895], ["O", 0.6357, 0.5832, 0.5378], ["O", 0.0161, 0.7831, 0.5076], ["Ge", 0.8573, 0.4489, 0.8373], ["N", 0.2946, 0.1094, 0.7708], ["O", 0.5385, 0.071, 0.7595], ["Ge", 0.2265, 0.3437, 0.6245], ["O", 0.1596, 0.5922, 0.8281], ["O", 0.4014, 0.7809, 0.5767], ["O", 0.5366, 0.5373, 0.6328], ["O", 0.6966, 0.4755, 0.8209], ["O", 0.0788, 0.5237, 0.9048], ["O", 0.4933, 0.049, 0.4761], ["O", 0.6271, 0.5848, 0.0091], ["Ge", 0.1055, 0.6525, 0.495], ["Ge", 0.4194, 0.6403, 0.921], ["Ge", 0.989, 0.3772, 0.5655], ["Ge", 0.0693, 0.6428, 0.8697], ["O", 0.4844, 0.0234, 0.6105], ["O", 0.5425, 0.8046, 0.7484], ["O", 0.8111, 0.4529, 0.8941], ["O", 0.0759, 0.2789, 0.7496], ["O", 0.7037, 0.4683, 0.7064], ["O", 0.8726, 0.8732, 0.4374], ["O", 0.8449, 0.3715, 0.6406], ["O", 0.0463, 0.0164, 0.4652], ["O", 0.6931, 0.3445, 0.4981], ["N", 0.2563, 0.9236, 0.5154], ["O", 0.9815, 0.4784, 0.7056], ["N", 0.6822, 0.0217, 0.8625], ["O", 0.8716, 0.4818, 0.5523], ["O", 0.7472, 0.4125, 0.9753], ["Al", 0.7613, 0.2634, 0.6136], ["Ge", 0.8189, 0.9897, 0.8309], ["Ge", 0.155, 0.3833, 0.9083], ["O", 0.2882, 0.3387, 0.8843], ["Ge", 0.0498, 0.8778, 0.7925], ["Ge", 0.5661, 0.0942, 0.6518], ["N", 0.349, 0.9018, 0.428]]}, "definitions": "The barrier for holes is the channel's valence edge less the insulator's, and that for electrons is the insulator's conduction edge less the channel's. By our own rule, the glass's valence edge passes over one filled level for every 20 anions, which in oxides usually puts it 0.2 to 0.7 eV under the highest, and with nitrogen can put it further. Its conduction edge passes over up to as many empty levels that are spread over fewer than ten atoms.", "notes_on_the_results": {"why_null": "Most of this design's stacks have no gap, so charge can cross their interfaces and pin the line-up. The mean barriers are left null, as are those of each stack with no gap."}, "run_times": ["r²SCAN and HSE06 on the channel's crystal in our DFT code (8 atoms): 26 s on 16 vCPUs (Intel Xeon).", "melt, quench and vibrations of the glass with PET-MAD, 6 runs (117 atoms): 1,802 to 2,969 s each on 4 vCPUs (AMD EPYC, Intel Xeon).", "r²SCAN relaxation of the glass in our DFT code, 6 runs (117 atoms): 127 to 879 s each on 16 vCPUs (AMD EPYC, Intel Xeon).", "levels of the glass in our DFT code, once with HSE06 and twice with dielectric-dependent PBE0, 6 runs (117 atoms): 381 to 1,161 s each on 16 vCPUs (AMD EPYC, Intel Xeon).", "melt and quench of the insulator on the channel with PET-MAD, 10 runs (229 atoms): 546 to 2,068 s each on 16 vCPUs (AMD EPYC, Intel Xeon).", "r²SCAN relaxation of the stack in our DFT code, 10 runs (229 atoms): 94 to 533 s each on 16 vCPUs (AMD EPYC, Intel Xeon)."]}